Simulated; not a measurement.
{"reaction": "GeCl3(OEt) → GeCl2(OEt) + Cl", "what": "Loss of Cl from trichloro(ethoxy)germane as a radical, in the gas", "ligands": {"OEt": "ethoxo"}, "about": "Each species is calculated as one uncharged molecule in vacuum, in its lowest form found, whatever its form in a real solid, liquid or vapour. Molecules are chosen to fill series, and some have never been made.", "series": ["Loss of Cl from MCl3(OEt) as a radical, in the gas", "Loss of X from Ge(OEt)X3 as a radical, in the gas", "Loss of Cl from GeCl3Z as a radical, in the gas"], "method": {"program": "The DFT code, in Gaussian basis sets, with all electrons and scalar relativity (X2C).", "structures": "Shapes, conformers and spins were searched with the learned potential OrbMol-v2. The lowest few of each spin were then relaxed in PBE0-D3(BJ), which also gave the harmonic vibrations. That used x2c-TZVPPall on C and H, and the energies' basis on other atoms.", "energies": "Single points on those structures, each with a search for lower electronic states, in x2c-TZVPPall (quadruple zeta from K on) with added diffuse functions, and with no counterpoise correction. Open shells are unrestricted, and so is a singlet where that lowers it. Each species has the spin that is lowest in ωB97M-V, which is the main method. ωB97M(2) is a double hybrid.", "CCSD(T)": "On restricted Hartree–Fock orbitals, in x2c-TZVPPall, plus MP2's change on going to x2c-QZVPPall with added diffuse functions. Hf to Hg instead have cc-pwCVTZ-PP and cc-pwCVQZ-PP, with core potentials. The valence is correlated, with any shells just under it, and the rest is frozen. It isn't extrapolated to a complete basis.", "thermal_terms": "An ideal gas at 1 bar, of rigid rotors with PBE0-D3(BJ)'s unscaled harmonic vibrations. The entropy of modes under about 100 cm⁻¹ is damped by Grimme's formula. Only one conformer counts, so entropies and free energies of floppy molecules are rough. All the methods share these terms, and the spin–orbit shift.", "charges_and_bond_orders": "Intrinsic charges and spin populations come from the DFT code's own form of intrinsic atomic orbitals, and bond orders are Wiberg–Mayer indices in similar orbitals.", "spin_orbit_coupling": "Only degenerate radicals' first-order lowering is counted, from their PBE0 orbitals, or for a free atom from the DFT code's built-in PBE atom."}, "check_against_measurements": "On 36 measured main-group bond enthalpies (nearly all to H, halogens or alkyls, and none of them to Ga or In), ωB97M-V is off by a mean of 10 kJ/mol (3.1%), and passes the marks that were set beforehand. Its changes between like molecules are 18% off, and 40 of the 40 clear ones have the right sign. The other methods' mean errors are PBE0-D3(BJ) 4.7% on 39, r²SCAN-D4 5.4% on 39, ωB97M(2) 3.3%, CCSD(T) 3.3% on 38. Cases that the two ωB97M functionals were probably fitted to don't count for those.", "check_of_the_search": "Of 139 random reactions that were searched again, with 2.5 times the effort and other random starts, 0 of 263 species and 2 of 32 saddles came out over 4 kJ/mol lower. The largest fall in a barrier was 41 kJ/mol (13%). The reaction enthalpies moved by a mean of 0.1 kJ/mol (0.04%). That leaves out 1 whose repeat hadn't ended.", "products_less_reactants": {"enthalpy_at_298_K_kJ_per_mol": {"ωB97M-V": 377.5, "PBE0-D3(BJ)": 371.8, "r²SCAN-D4": 368.2, "ωB97M(2)": 384.6, "CCSD(T)": 382.4}, "agreement": "The 5 values agree on its sign. They span 16 kJ/mol, or 4% of ωB97M-V's.", "its_parts_kJ_per_mol": {"ωB97M-V electronic energy": 384.5, "spin–orbit shift": -3.7, "PBE0-D3(BJ) zero-point energy": -5.6, "heating to 298 K": 2.3}, "PBE0-D3(BJ)_entropy_at_298_K_J_per_mol_K": 146, "ωB97M-V_Gibbs_energy_at_1_bar_kJ_per_mol": {"298 K": 334, "500 K": 304, "700 K": 274}, "D3(BJ)_dispersion's_part_of_PBE0's_value_kJ_per_mol": 6.1}, "the_broken_bond_in_PBE0-D3(BJ)": {"ligand": "Cl", "distances_Å": {"Ge–Cl": 2.125}, "bond_order": 0.87, "relaxed_force_constant_N_per_m": 261, "ligand's_intrinsic_charge_e": -0.29, "ligand's_Bader_charge_e": -0.52, "electronic_energy_to_part_the_unrelaxed_fragments_kJ_per_mol": 385, "their_relaxation_afterwards_kJ_per_mol": {"the rest": -8, "the ligand": 0}}, "ceilings_on_the_rate": {"method": "A rough ceiling, as no path was searched: the equilibrium constant, times the rate at which the two products would rejoin if every collision of hard spheres 5 Å across did so, and at most kT/h. A barrier to rejoining, a change of spin or the need to line up makes the real rate lower, perhaps by powers of ten. It's the forward rate alone, in the high-pressure limit, so a small molecule at a reactor's pressure can be far slower, and a surface far faster. The rates aren't checked against measurements, and an error of 10 kJ/mol changes one 8-fold at 300 °C. The methods share their entropies, whose error can be tenfold too, and isn't in the spread.", "200 °C": {"log10_of_the_rate_per_s": {"ωB97M-V": -24.2, "PBE0-D3(BJ)": -23.5, "r²SCAN-D4": -23.1, "ωB97M(2)": -24.9, "CCSD(T)": -24.7}, "spread_across_methods_in_powers_of_ten": 1.8, "in_ωB97M-V": {"set_by": "the products' parting", "ΔH_kJ_per_mol": 378, "log10_of_the_prefactor_of_exp(−ΔH/RT)_per_s": 17.5}}, "300 °C": {"log10_of_the_rate_per_s": {"ωB97M-V": -16.9, "PBE0-D3(BJ)": -16.4, "r²SCAN-D4": -16.1, "ωB97M(2)": -17.5, "CCSD(T)": -17.3}, "spread_across_methods_in_powers_of_ten": 1.5, "in_ωB97M-V": {"set_by": "the products' parting", "ΔH_kJ_per_mol": 378, "log10_of_the_prefactor_of_exp(−ΔH/RT)_per_s": 17.5}}, "400 °C": {"log10_of_the_rate_per_s": {"ωB97M-V": -11.8, "PBE0-D3(BJ)": -11.4, "r²SCAN-D4": -11.1, "ωB97M(2)": -12.4, "CCSD(T)": -12.2}, "spread_across_methods_in_powers_of_ten": 1.3, "in_ωB97M-V": {"set_by": "the products' parting", "ΔH_kJ_per_mol": 378, "log10_of_the_prefactor_of_exp(−ΔH/RT)_per_s": 17.5}}}, "species": [{"species": "GeCl3(OEt)", "name": "trichloro(ethoxy)germane", "formula": "C2H5Cl3GeO", "spin": "singlet", "starts_relaxed": {"by the learned potential": 24, "by DFT, until clearly higher": 3}, "in_PBE0-D3(BJ)": {"bonds_to_the_centre": [{"ligand": "Cl", "count": 2, "distances_Å": {"Ge–Cl": 2.125}, "bond_order": 0.87, "relaxed_force_constant_N_per_m": 261, "ligand's_intrinsic_charge_e": -0.29}, {"ligand": "Cl", "count": 1, "distances_Å": {"Ge–Cl": 2.106}, "bond_order": 0.92, "relaxed_force_constant_N_per_m": 284, "ligand's_intrinsic_charge_e": -0.26}, {"ligand": "OEt", "count": 1, "distances_Å": {"Ge–O": 1.736}, "bond_order": 0.81, "relaxed_force_constant_N_per_m": 432, "ligand's_intrinsic_charge_e": -0.37}], "angles_degrees": {"Cl–Ge–Cl": [108, 110], "Cl–Ge–O": [107, 111]}, "centre's_charge_e": {"intrinsic": 1.2, "Bader": 2.12}, "dipole_moment_D": 1.93, "highest_filled_level_eV": -8.81, "orbital_gap_eV": 6.96, "zero_point_energy_kJ_per_mol": 197.0, "entropy_at_298_K_J_per_mol_K": 424, "strongest_harmonic_infrared_bands_[cm⁻¹,km/mol]": [[442, 91], [462, 92], [718, 47], [947, 59], [1090, 202]], "atoms_Å": "Ge 0.000 0.000 0.000; Cl -0.523 -0.003 -2.059; Cl -0.976 1.648 0.918; Cl 2.088 0.167 0.226; C -1.963 -3.201 1.453; C -1.845 -1.871 0.755; O -0.467 -1.492 0.755; H -1.605 -3.128 2.481; H -1.376 -3.960 0.935; H -3.006 -3.521 1.471; H -2.208 -1.942 -0.276; H -2.438 -1.109 1.272"}}, {"species": "GeCl2(OEt)", "name": "dichloro(ethoxo)germanium", "formula": "C2H5Cl2GeO", "spin": "doublet", "⟨S²⟩_in_ωB97M-V": 0.754, "starts_relaxed": {"by the learned potential": 32, "by DFT, until clearly higher": 3}, "in_PBE0-D3(BJ)": {"bonds_to_the_centre": [{"ligand": "Cl", "count": 1, "distances_Å": {"Ge–Cl": 2.174}, "bond_order": 0.9, "relaxed_force_constant_N_per_m": 207, "ligand's_intrinsic_charge_e": -0.3}, {"ligand": "Cl", "count": 1, "distances_Å": {"Ge–Cl": 2.152}, "bond_order": 0.96, "relaxed_force_constant_N_per_m": 225, "ligand's_intrinsic_charge_e": -0.27}, {"ligand": "OEt", "count": 1, "distances_Å": {"Ge–O": 1.765}, "bond_order": 0.89, "relaxed_force_constant_N_per_m": 351, "ligand's_intrinsic_charge_e": -0.33}], "angles_degrees": {"Cl–Ge–Cl": [110], "Cl–Ge–O": [105, 108]}, "centre's_charge_e": {"intrinsic": 0.9, "Bader": 1.58}, "centre's_intrinsic_spin_population": 0.57, "dipole_moment_D": 2.68, "highest_filled_level_eV": -7.11, "orbital_gap_eV": 3.0, "zero_point_energy_kJ_per_mol": 191.4, "entropy_at_298_K_J_per_mol_K": 404, "strongest_harmonic_infrared_bands_[cm⁻¹,km/mol]": [[377, 39], [411, 81], [610, 53], [1093, 122], [1117, 41]], "atoms_Å": "Ge 0.000 0.000 0.000; Cl -1.599 -0.988 -1.092; Cl 1.590 0.523 -1.352; C -2.057 0.955 2.462; C -1.914 1.668 1.138; O -0.608 1.548 0.590; H -3.047 1.137 2.886; H -1.306 1.303 3.172; H -1.944 -0.126 2.338; H -2.655 1.303 0.420; H -2.071 2.742 1.264"}}, {"species": "Cl", "name": "chlorine atom", "formula": "Cl", "smiles": "[Cl]", "spin": "doublet", "⟨S²⟩_in_ωB97M-V": 0.752}], "run_times": ["search over shapes, conformers and spins, with the learned potential OrbMol-v2, 2 runs (11 to 12 atoms): 62 to 66 s each on 4 vCPUs (AMD EPYC).", "PBE0-D3(BJ) relaxations and vibrations, in the DFT code (12 atoms): 251 s on 8 vCPUs (AMD EPYC).", "single points in four functionals, with PBE0's charges and bond orders, in the DFT code (12 atoms): 76 s on 8 vCPUs (AMD EPYC).", "PBE0-D3(BJ) relaxations and vibrations, in the DFT code, 2 runs (1 to 11 atoms): 5 to 331 s each on 4 vCPUs (AMD EPYC, Intel Xeon).", "single points in four functionals, with PBE0's charges and bond orders, in the DFT code, 2 runs (1 to 11 atoms): 7 to 102 s each on 4 vCPUs (AMD EPYC, Intel Xeon).", "CCSD(T) in a triple-zeta basis, and MP2 in a quadruple-zeta one, in the DFT code, 2 runs (11 to 12 atoms): 112 to 510 s each on 16 vCPUs (AMD EPYC).", "CCSD(T) in a triple-zeta basis, and MP2 in a quadruple-zeta one, in the DFT code (1 atoms): 4 s on 4 vCPUs (AMD EPYC).", "PBE0-D3(BJ) single points of the two unrelaxed fragments, in the DFT code (11 atoms): 9 s on 4 vCPUs (AMD EPYC)."]}